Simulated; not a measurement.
{"step": "Br2* → 2 Br*", "face": "tetragonal MoSi₂(110)", "about": "Part of a network of reactions for the thermal atomic layer deposition of MoSi2 on itself. The slab was cut from the crystal at rev-vdW-DF2's lattice (a = 3.215, c = 7.867 Å), and is 6.8 Å thick, with its lowest 50% of atoms held and Mo and Si outermost. In rev-vdW-DF2 its surface energy is 8% above that of the lowest face that was tried, (112), at chemical potentials midway between those of the film's equilibria with its two neighbouring solids. In rev-vdW-DF2's tests of this slab with Cl, CO and an adatom, a finer k-mesh than the energies' moved an energy of adsorption by up to 0.005 eV (0.2%), a wider cell (where the site was the same) by 0.007 eV (0.3%), and more held layers by 0.04 eV (2.1%), where the percentages are of those energies' mean size. The film is taken to be this form of the crystal, though it may grow in another, or be amorphous.", "method": "Plane-wave PAW DFT in our DFT code. rev-vdW-DF2 made the structures and vibrations, from starts that learned potentials proposed, and r²SCAN+rVV10, optB88-vdW and RPBE are single points on those structures. optB88-vdW is close kin to rev-vdW-DF2, so their agreement shows little, and RPBE has no dispersion, so it binds large fragments too weakly. A star marks what is adsorbed. Each fragment is alone in its cell on a clean face, where a film that grows is crowded and rough. Energies are electronic, with no zero-point energy unless they say so. The slab is Mo28Si56, with its lowest 42 atoms held, in a cell of 1.25 nm² by 25 Å, with a dipole correction. Its k-mesh is 2×2 shifted for structures and 3×3 for energies, which are extrapolated from a Gaussian smearing of 0.2 eV. Each energy had a search for lower electronic states. rev-vdW-DF2's also tested for a magnet, and the other methods have spin only where it found one. Wavenumbers are with the slab held still, so by the reduced mass the stretch of a bond to one of its atoms is too low, by up to about half where that atom is much the lighter. Reactants and products are each at their lowest found, and apart, from runs that aren't among those timed here. Free molecules and solids were relaxed in rev-vdW-DF2 too, in cells and meshes of their own, and each method has one cutoff for them and the slab. Atoms count as bonded within 1.22 times the sum of their covalent radii plus 0.1 Å, and hollows of different stacking aren't told apart.", "search": "The learned potential PET-MAD began 18 scans and 40 guesses with the bonds half made, and refined the lowest, which it also tried at 24 other places. Another learned potential climbed from 32 copies of the lowest tops. DFT tried 1 of the lowest paths, and a lower one may exist. Moves between sites and conformers are taken to be faster than the step. One calculator jumped between all these structures, which is the likely cause of any warning on its trajectory's energy.", "known_errors": ["Against 15 barriers of small molecules on Ru, Rh, Ir and NiAl, derived from measurements (three are those of functionals that match molecular beams, one of them RPBE), the mean absolute error was 0.41 eV (46% of the mean size) in rev-vdW-DF2, 0.50 (55%) in r²SCAN+rVV10, 0.35 (39%) in optB88-vdW and 0.16 (18%) in RPBE. On average rev-vdW-DF2 put the 7 from the gas 0.56 eV (77%) too low, the 5 splittings on the surface 0.29 eV (31%) too low and the 3 recombinations 0.28 eV (22%) too high. In rev-vdW-DF2, 29 differences between them of over 0.2 eV (0.87 on average) were 58% off, and 86% had the right sign. So rev-vdW-DF2 missed our pass mark (0.2 eV and 25%, with differences under 50% off and 85% right in sign). RPBE met it. Trends between faces are barely tested. No measured case had a halogen, a precursor or a large ligand, or was on Mo or a silicide.", "A random 162 steps were searched again on PET-MAD alone, about three times as hard and from another seed. In rev-vdW-DF2 its top was over 0.1 eV lower (about 14% of a typical barrier) in 24, and that much higher in 11. Only 10 of the lower ones were converged saddles that lead to the products, and those were at most 0.5 eV lower.", "As a test of the program alone, VASP made r²SCAN+rVV10 single points on the same structures for 1099 steps of smaller fragments without spin. Its barriers differed from our DFT code's by a mean 0.004 eV (0.6% of their mean size), and by at most 0.03."], "outcome": "On the lowest proposed path DFT found no saddle, and its start relaxed straight to the products. The top is no stationary point: DFT relaxed it with its reacting coordinates held where PET-MAD's path was highest, and with springs on any other bond within the adsorbate that was about to part. Its distances from the slab were held too, as a first relaxation slid away from that point or was otherwise unsound.", "top_above_the_free_molecule_eV": {"rev-vdW-DF2": -1.6, "r²SCAN+rVV10": -1.71, "optB88-vdW": -1.62, "RPBE": -1.07, "range": "0.64 eV, 43% of their mean size (0.11 eV without RPBE)", "signs": "agree"}, "rates": {"about": "By transition-state theory, at kT/h over the highest in free energy of the top and the two sides, with no tunnelling, diffusion or count of equivalent paths. Where two fragments meet, a constant is per site, and is to be multiplied by both coverages. The adsorbate's atoms vibrate harmonically on a rigid slab, with imaginary modes and those under 50 cm⁻¹ raised to that, which understates the entropy of what is loosely bound.", "°C": [200, 300, 400], "backward": {"rev-vdW-DF2_zero_point_change_to_the_top_eV": -0.01, "rev-vdW-DF2_prefactor_over_the_top_at_300_°C_per_s": "2.1e+12", "log10_rate_constant_per_s": {"rev-vdW-DF2": [-14.5, -9.8, -6.5], "r²SCAN+rVV10": [-15.9, -11.0, -7.5], "optB88-vdW": [-15.1, -10.3, -6.9], "RPBE": [-12.0, -7.7, -4.8], "range": [3.9, 3.3, 2.7], "range_without_RPBE": [1.4, 1.2, 1.0]}}}, "in_rev-vdW-DF2": {"apart": {"Br*": "Br to 1 Mo"}, "along_the_path": {"top": {"eV_against_the_top_on_the_structures_mesh": 0.0, "parting_Br1–Br2_Å": 2.84, "bonded": "Br to 1 Mo and 2 Si"}, "after": {"eV_against_the_top_on_the_structures_mesh": -2.47, "parting_Br1–Br2_Å": 4.4, "bonded": "Br to 1 Mo (×2)"}}, "at_the_top": {"bonds_to_the_slab_Å": {"Br2–Si(s)": [2.56, 2.63], "Br2–Mo(s)": [2.9]}, "own_bonds_Å": {"Br1–Br2": 2.84}, "bader_charge_e": -0.78, "bader_charges_e": {"Br1": -0.45, "Br2": -0.33}, "work_function_eV": {"clean": 4.45, "with_it": 5.91}, "d_band_centre_of_the_bonded_atoms_when_clean_eV": -0.11, "largest_move_of_a_slab_atom_Å": 0.21, "wavenumbers_cm-1": "16i 9i 43 60 91 161", "structure_Å": "Br1 0.00 0.00 4.55; Br2 1.29 -0.39 2.06; Si(s) 2.62 -0.96 -0.06; Si(s) -0.12 -0.43 -0.16; Mo(s) 1.69 1.53 -0.09"}}, "notes": ["Br2* has no energy, as it relaxed to 2 Br*.", "No barrier was sought between the gas and its adsorbed state."], "run_times": ["a search for a fragment's poses with the learned potential PET-MAD (86 atoms): 203 s on 16 vCPUs (Intel Xeon).", "a search for a step's saddles with the learned potential PET-MAD (86 atoms): 1,032 s on 16 vCPUs (AMD EPYC).", "rev-vdW-DF2 search for a saddle and its ends in our DFT code, with the learned potential PET-MAD choosing the steps (86 atoms): 774 s on 16 vCPUs (AMD EPYC).", "rev-vdW-DF2 relaxation of a slab in our DFT code (84 atoms): 23 s on 16 vCPUs (AMD EPYC).", "rev-vdW-DF2 single point on a slab in our DFT code, with a search for lower electronic states, 3 runs (84 to 86 atoms): 23 to 313 s each on 16 vCPUs (AMD EPYC).", "r²SCAN+rVV10 single point on a slab in our DFT code, with a search for lower electronic states, 2 runs (84 to 86 atoms): 89 to 106 s each on 16 vCPUs (AMD EPYC).", "optB88-vdW single point on a slab in our DFT code, with a search for lower electronic states, 2 runs (84 to 86 atoms): 34 to 43 s each on 16 vCPUs (AMD EPYC).", "RPBE single point on a slab in our DFT code, with a search for lower electronic states, 2 runs (84 to 86 atoms): 37 to 73 s each on 16 vCPUs (AMD EPYC, Intel Xeon).", "searches for saddles and their ends with a learned potential, and not DFT (86 atoms): 95 s on one shared H100.", "rev-vdW-DF2 relaxation of a held top in our DFT code, with the learned potential PET-MAD choosing the steps (86 atoms): 60 s on 16 vCPUs (AMD EPYC).", "rev-vdW-DF2 force constants of an adsorbate by finite differences in our DFT code (86 atoms): 251 s on 16 vCPUs (Intel Xeon)."]}